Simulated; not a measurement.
{"material": "amorphous SiO₂/largely crystalline HfO₂ with an oxide layer of 75% Ca and 25% Zr", "family": "dipole layers between amorphous silica and largely crystalline hafnia", "design": {"dopant": "Ca", "codopant": "Zr", "share": 25}, "added_cations_1e14_per_cm2": {"Ca": 5.44, "Zr": 1.81}, "method": "Learned potentials made this structure. NEP89 quenched the two films, and PET-MAD relaxed them, and then, with every mass set to 25 u, melted the middle of the stack at 5000 K, held it at 3200 K for 4.5 ps, cooled it to 1400 K in 9 ps and then to 100 K, and relaxed it. r²SCAN at 500 eV (PAW, Γ point, dipole correction) then relaxed it for up to 12 steps, towards 0.12 eV/Å. Atoms tagged 0 stayed where the potentials put them, and those tagged 2 moved as one body. The undoped stacks' and crystalline oxides' values were calculated beforehand in the DFT code, with the same PAW files. A threshold shift is the vacuum step of a blank, which is the same stack with a layer of HfO₂, less this stack's.", "check_against_measurements": "This method missed its check: for six elements, differences between mean shifts were 0.32 V off, where 0.25 was allowed and predicting no change gives 0.44. That supports a large change's direction, and not its size. The other quantities are unchecked. No measured shift was compared for Ca. No measured shift was compared for Zr.", "limits": "There is no silicon channel, gate metal or fixed charge, and the layer was put at the interface by hand. The potentials have no explicit long-range electrostatics. PET-MAD's energies favour large dipoles more than r²SCAN's do, so it probably exaggerates differences between layers. The slab's free faces can set its gap. The melt's height is fixed by an assumed volume for each oxide, which the added thickness mostly repeats.", "note": "This is one small glass. Its step scatters from glass to glass by 0.6 to 1.2 V, depending on the layer, so only the mean of many is a prediction. A state's shares are as the DFT code divides it among the atoms, and another division would give other shares.", "zero_of_the_shifts": "The blank only adds HfO₂ to HfO₂, which should shift nothing, yet its vacuum step lies 0.26 ± 0.05 V from that of the stack with no layer, for an unknown cause. So the zero of these shifts is unsure by about that much, and those from the blank were mostly more negative than the measured ones.", "threshold_shift_of_all_cells_V": {"mean": -0.646, "standard_error": 0.07, "cells": 127, "mean_from_the_stack_with_no_layer": -0.382}, "r2SCAN": {"vacuum_step_hafnia_less_silica_eV": 0.105, "slab_gap_eV": 3.475, "highest_filled_state_shares": {"Si": 0.0, "O": 0.95, "Hf": 0.04, "Ca": 0.0, "Zr": 0.0}, "lowest_empty_state_shares": {"Si": 0.24, "O": 0.69, "Hf": 0.01, "Ca": 0.05, "Zr": 0.01}, "threshold_shift_V": -1.946, "largest_force_left_eV_per_angstrom": 0.087, "dopants": {"Ca": {"effective_coordination_number": 4.93, "oxygen_bond_angstrom": 2.37, "share_of_its_oxygens_on_Si": 0.43, "share_of_its_oxygens_on_Hf": 0.57}, "Zr": {"effective_coordination_number": 4.55, "oxygen_bond_angstrom": 2.025, "share_of_its_oxygens_on_Si": 0.4, "share_of_its_oxygens_on_Hf": 0.5}}, "Si_O_Si_bridges": 44, "oxygens_on_one_Si": 8, "O_O_bonds": 0}, "structure_from_the_learned_potentials": {"cell_angstrom": [10.5, 10.5, 29.0], "elements": "Si O O O O Si Si O O O Si O Si O O Si Si O Si Si O O O O O O O Si O O Si O O O O O O O Si O Si Si O O Si O Si O O O O Si O O O O Si O O O Si O O Si O O Si O O Si Si Si O O O O Hf O O Hf Hf O O O O O Hf O O O O O Hf O O O Hf O O O O O O Hf O O Hf Hf Hf O O O O O Hf O O Hf Hf Hf O O Hf O O Hf O O O O Hf Hf O O Hf O Hf O Hf Hf O Hf Hf O O O O O Ca Zr O O Zr Ca O O Ca Ca Ca Ca O O", "tags": "111110100100100011010101010011010011110010011010100100100001111001011011112111211211121112121122212211112122121221111112222221212122112222122222111111111111111111", "positions_angstrom": [[7.515, 2.529, 15.035], [7.844, 9.83, 11.929], [2.278, 8.366, 11.577], [6.739, 1.345, 10.611], [4.615, 1.273, 14.697], [1.683, 9.349, 6.022], [9.069, 7.102, 9.623], [3.358, 4.165, 8.618], [4.925, 0.256, 5.78], [8.841, 8.708, 9.955], [9.61, 0.079, 6.206], [5.833, 0.377, 8.246], [2.967, 1.965, 11.528], [0.012, 7.313, 8.898], [5.95, 8.423, 5.45], [5.747, 9.278, 8.516], [8.083, 2.144, 10.139], [1.875, 3.109, 11.782], [7.364, 8.308, 6.294], [5.303, 1.724, 13.342], [2.105, 6.207, 7.865], [0.459, 4.917, 12.91], [8.967, 1.576, 6.028], [6.329, 5.67, 11.828], [4.511, 8.769, 7.571], [5.797, 9.319, 10.178], [7.072, 8.589, 7.878], [4.584, 9.181, 5.977], [9.264, 1.015, 10.521], [2.366, 0.479, 11.988], [1.116, 0.447, 8.327], [4.242, 2.443, 12.373], [8.209, 4.13, 6.718], [3.106, 8.949, 5.299], [8.318, 5.093, 13.226], [2.756, 5.754, 12.326], [7.421, 0.988, 15.49], [5.565, 0.226, 12.614], [8.014, 2.541, 6.95], [8.266, 6.064, 8.619], [5.724, 6.59, 13.125], [0.682, 6.831, 7.494], [0.907, 7.991, 6.415], [0.007, 9.579, 11.862], [6.423, 10.388, 11.283], [1.533, 2.036, 8.312], [9.16, 9.945, 10.965], [8.243, 2.182, 8.522], [1.452, 5.101, 10.224], [2.145, 10.183, 7.334], [6.48, 2.259, 6.543], [1.542, 9.774, 11.254], [10.131, 0.107, 7.764], [10.202, 5.732, 6.838], [6.577, 2.658, 13.646], [7.892, 6.78, 6.125], [8.597, 5.654, 7.069], [3.987, 2.076, 7.352], [8.492, 9.428, 5.887], [8.827, 6.319, 11.042], [1.587, 4.709, 11.816], [3.59, 6.577, 10.002], [8.084, 3.643, 10.845], [5.31, 1.259, 6.984], [0.48, 10.253, 5.328], [3.437, 1.883, 9.979], [3.064, 2.584, 8.55], [1.305, 10.2, 9.741], [4.613, 7.558, 12.337], [2.675, 5.5, 9.185], [3.326, 7.071, 11.539], [7.855, 5.08, 11.706], [3.333, 3.437, 16.464], [7.287, 2.51, 19.734], [2.013, 9.231, 21.887], [8.763, 0.176, 17.863], [7.393, 9.23, 18.168], [0.582, 4.396, 16.08], [9.012, 9.231, 21.886], [3.552, 9.417, 17.983], [0.262, 4.317, 18.084], [3.763, 8.905, 23.7], [3.802, 5.341, 20.036], [1.78, 8.312, 17.816], [0.266, 7.76, 19.916], [2.009, 1.258, 21.686], [7.295, 3.937, 18.299], [0.231, 5.259, 19.948], [9.351, 2.825, 18.24], [5.512, 3.98, 21.886], [2.488, 0.659, 17.799], [9.013, 3.983, 21.889], [5.538, 6.548, 19.587], [5.498, 10.363, 18.082], [3.762, 1.212, 23.64], [0.261, 6.464, 23.65], [3.764, 10.344, 22.169], [9.315, 6.488, 15.313], [7.262, 6.463, 23.645], [2.013, 3.983, 21.884], [2.102, 5.562, 17.959], [7.279, 0.008, 20.029], [3.956, 7.804, 19.21], [5.536, 1.352, 19.517], [0.265, 3.653, 23.699], [7.17, 7.785, 19.583], [5.512, 7.759, 23.276], [0.261, 10.346, 22.17], [3.747, 3.975, 18.413], [7.261, 3.653, 23.701], [0.288, 0.538, 20.006], [0.261, 8.907, 23.699], [9.01, 1.259, 21.689], [3.677, 10.486, 19.989], [2.118, 1.382, 19.651], [6.531, 8.294, 16.676], [1.624, 7.269, 15.172], [8.935, 1.26, 19.507], [9.087, 6.767, 19.536], [9.012, 7.759, 23.276], [9.013, 6.51, 21.692], [3.764, 6.463, 23.648], [5.512, 2.508, 23.275], [5.51, 1.258, 21.689], [0.262, 1.213, 23.642], [1.982, 6.903, 19.466], [7.26, 8.904, 23.7], [5.494, 2.827, 18.077], [5.51, 6.506, 21.692], [9.12, 8.016, 17.866], [9.012, 2.508, 23.275], [2.011, 7.76, 23.28], [3.845, 2.545, 19.87], [7.219, 5.233, 20.018], [0.263, 5.098, 22.177], [5.513, 9.23, 21.884], [3.763, 5.097, 22.174], [7.263, 1.212, 23.646], [0.121, 7.746, 16.411], [7.263, 5.095, 22.174], [2.011, 6.51, 21.695], [2.012, 2.508, 23.272], [7.264, 10.346, 22.172], [3.762, 3.654, 23.7], [5.579, 5.381, 17.935], [9.1, 2.729, 14.6], [10.198, 9.202, 15.199], [7.322, 3.767, 16.113], [8.958, 7.794, 13.512], [9.836, 4.625, 14.555], [6.806, 7.63, 13.759], [5.042, 5.824, 14.362], [3.07, 1.481, 16.007], [1.986, 9.361, 14.48], [3.665, 9.722, 15.985], [8.905, 5.368, 18.004], [2.864, 5.464, 15.4], [5.869, 9.766, 15.176], [6.843, 6.215, 15.868], [9.776, 0.854, 15.92], [1.49, 1.064, 15.061], [1.714, 3.084, 18.708]]}, "structure_after_r2SCAN": {"cell_angstrom": [10.5, 10.5, 29.0], "elements": "Si O O O O Si Si O O O Si O Si O O Si Si O Si Si O O O O O O O Si O O Si O O O O O O O Si O Si Si O O Si O Si O O O O Si O O O O Si O O O Si O O Si O O Si O O Si Si Si O O O O Hf O O Hf Hf O O O O O Hf O O O O O Hf O O O Hf O O O O O O Hf O O Hf Hf Hf O O O O O Hf O O Hf Hf Hf O O Hf O O Hf O O O O Hf Hf O O Hf O Hf O Hf Hf O Hf Hf O O O O O Ca Zr O O Zr Ca O O Ca Ca Ca Ca O O", "tags": "111110100100100011010101010011010011110010011010100100100001111001011011112111211211121112121122212211112122121221111112222221212122112222122222111111111111111111", "positions_angstrom": [[7.886, 1.78, 14.658], [7.821, 9.786, 11.941], [2.442, 8.43, 11.571], [6.759, 1.212, 10.541], [4.962, 0.552, 14.705], [1.683, 9.349, 6.022], [9.1, 7.0, 9.674], [3.358, 4.165, 8.618], [4.925, 0.256, 5.78], [8.813, 8.564, 10.058], [9.61, 0.079, 6.206], [5.833, 0.377, 8.246], [3.046, 1.972, 11.585], [0.012, 7.313, 8.898], [5.95, 8.423, 5.45], [5.747, 9.278, 8.516], [8.121, 1.988, 10.119], [2.054, 3.205, 11.864], [7.364, 8.308, 6.294], [5.342, 1.256, 13.343], [2.105, 6.207, 7.865], [0.337, 4.865, 12.767], [8.967, 1.576, 6.028], [6.419, 5.453, 11.683], [4.511, 8.769, 7.571], [5.811, 9.175, 10.124], [7.072, 8.589, 7.878], [4.584, 9.181, 5.977], [9.292, 0.86, 10.472], [2.312, 0.554, 11.922], [1.116, 0.447, 8.327], [4.242, 2.223, 12.638], [8.209, 4.13, 6.718], [3.106, 8.949, 5.299], [8.314, 4.714, 13.221], [2.659, 5.864, 12.281], [7.837, 0.262, 15.157], [5.354, -0.052, 12.34], [8.014, 2.541, 6.95], [8.266, 6.064, 8.619], [5.845, 6.305, 13.024], [0.682, 6.831, 7.494], [0.907, 7.991, 6.415], [0.059, 9.477, 11.839], [6.434, 10.254, 11.199], [1.533, 2.036, 8.312], [9.167, 9.824, 11.033], [8.243, 2.182, 8.522], [1.44, 5.087, 10.185], [2.145, 10.183, 7.334], [6.48, 2.259, 6.543], [1.574, 9.794, 11.256], [10.131, 0.107, 7.764], [10.202, 5.732, 6.838], [6.731, 2.053, 13.497], [7.892, 6.78, 6.125], [8.597, 5.654, 7.069], [3.987, 2.076, 7.352], [8.492, 9.428, 5.887], [8.928, 6.113, 11.052], [1.571, 4.745, 11.787], [3.634, 6.562, 9.965], [8.184, 3.463, 10.808], [5.31, 1.259, 6.984], [0.48, 10.253, 5.328], [3.496, 1.966, 10.015], [3.064, 2.584, 8.55], [1.344, 10.166, 9.715], [4.723, 7.365, 12.346], [2.675, 5.5, 9.185], [3.408, 7.073, 11.494], [7.935, 4.844, 11.677], [3.681, 2.486, 16.213], [7.732, 1.428, 19.426], [2.423, 8.071, 21.611], [9.068, -0.874, 17.54], [7.755, 8.144, 18.018], [0.854, 3.425, 15.748], [9.422, 8.071, 21.61], [3.977, 8.361, 17.745], [0.692, 3.256, 17.802], [4.173, 7.745, 23.424], [4.201, 4.247, 19.757], [2.204, 7.272, 17.627], [0.683, 6.627, 19.663], [2.419, 0.098, 21.41], [7.732, 2.896, 18.023], [0.666, 4.12, 19.685], [9.796, 1.723, 17.898], [5.922, 2.819, 21.61], [2.794, -0.477, 17.577], [9.423, 2.823, 21.613], [5.936, 5.465, 19.332], [5.896, 9.405, 17.785], [4.172, 0.052, 23.364], [0.671, 5.304, 23.374], [4.174, 9.184, 21.893], [9.53, 5.7, 15.312], [7.673, 5.303, 23.369], [2.424, 2.823, 21.608], [2.498, 4.506, 17.684], [7.684, -1.082, 19.758], [4.381, 6.723, 18.952], [5.966, 0.316, 19.251], [0.675, 2.493, 23.423], [7.553, 6.681, 19.422], [5.922, 6.599, 23.0], [0.671, 9.186, 21.894], [4.185, 2.913, 18.138], [7.671, 2.493, 23.425], [0.689, -0.564, 19.706], [0.672, 7.747, 23.423], [9.42, 0.099, 21.413], [4.08, 9.387, 19.703], [2.518, 0.303, 19.393], [6.734, 7.276, 16.59], [1.843, 6.277, 15.07], [9.356, 0.164, 19.198], [9.483, 5.658, 19.324], [9.422, 6.599, 23.0], [9.424, 5.35, 21.416], [4.174, 5.303, 23.372], [5.922, 1.347, 22.999], [5.92, 0.098, 21.413], [0.672, 0.053, 23.366], [2.411, 5.808, 19.235], [7.67, 7.744, 23.424], [5.933, 1.797, 17.785], [5.92, 5.346, 21.416], [9.455, 7.004, 17.754], [9.422, 1.348, 22.999], [2.421, 6.6, 23.004], [4.258, 1.458, 19.569], [7.614, 4.108, 19.729], [0.673, 3.938, 21.901], [5.923, 8.069, 21.608], [4.173, 3.937, 21.898], [7.673, 0.052, 23.37], [0.451, 6.898, 16.327], [7.673, 3.935, 21.898], [2.421, 5.35, 21.419], [2.422, 1.348, 22.996], [7.674, 9.186, 21.896], [4.172, 2.494, 23.424], [5.973, 4.337, 17.647], [9.375, 2.026, 14.01], [10.548, 8.327, 15.076], [7.858, 2.984, 15.8], [9.239, 7.011, 13.505], [9.994, 3.938, 14.424], [7.002, 7.249, 13.655], [5.179, 5.39, 14.164], [3.31, 0.508, 15.868], [2.353, 8.307, 14.321], [4.024, 8.792, 15.744], [9.356, 4.304, 17.784], [3.159, 4.56, 15.32], [6.249, 9.048, 15.188], [7.034, 5.308, 15.608], [10.085, 0.021, 15.66], [1.799, 0.073, 14.837], [2.124, 1.968, 18.362]]}, "run_times": ["melt and quench of 2 cells with the learned potential PET-MAD, 64 runs (162 atoms): 1,955 to 5,903 s each on 4 vCPUs (AMD EPYC, Intel Xeon).", "r²SCAN relaxation, 127 runs (162 atoms): 81 to 926 s each on 16 vCPUs (AMD EPYC, Intel Xeon).", "HSE06 single point, 4 runs (162 atoms): 489 to 983 s each on 16 vCPUs (AMD EPYC, Intel Xeon)."]}